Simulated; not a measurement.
{"formula": "ScTiAl2", "space_group": "P4/mmm", "property": "Bader charges", "method": {"name": "r²SCAN, with Bader's analysis of the density", "program": "our DFT code", "known_error": "In our tests on over 100 crystals, our DFT code's and VASP's mean charges of an element differed by 0.01 e in the median, and by about 0.3 e at most, in perchlorates, where our DFT code's match a calculation with all the electrons."}, "notes": ["A Bader charge is not an oxidation state: in a salt it's usually smaller, and in an alloy it also counts how the atoms share the space.", "Our own script averages the atoms' charges, and gives any maximum of the density on a bond between two like atoms of a non-metal or metalloid to those atoms.", "Electrons between the atoms, as in an electride, count as an atom's unless the density has a maximum there.", "The remaining notes are on the crystal's structure and ground state.", "r²SCAN can give a metal moments that are too large, or that the real one lacks, and can choose the wrong order."], "structure": {"cell": {"a": 4.097, "c": 4.254}, "sites": [["Sc", "1a", 0, 0, 0], ["Ti", "1c", 0.5, 0.5, 0], ["Al", "2e", 0, 0.5, 0.5]], "relaxed_in": "r²SCAN", "starting_structure": "a calculated one from the Alexandria database"}, "values": {"mean_charges_e": {"Sc": 1.27, "Ti": 0.72, "Al": -1.0}, "mean_basin_volumes_Å3": {"Sc": 11.9, "Ti": 14.5, "Al": 22.5}}, "ground_state": {"method": "r²SCAN", "program": "our DFT code", "energy_above_hull_meV_per_atom": 24, "magnetic_order": "antiferromagnetic"}, "run_times": {"this_property": ["Our DFT code, r²SCAN single point with Bader charges (8 atoms, 576 k-points, spin-polarised): 52 s on 4 vCPUs (Intel Xeon)."]}}